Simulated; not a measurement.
{"formula": "TlNi2Se2", "space_group": "I4/mmm", "property": "relaxed structure and formation energy", "method": {"name": "r²SCAN", "program": "our DFT code", "known_error": "On magnetic metals in our tests, it missed measured formation enthalpies by 0.08 eV per atom and volumes by 2% on average. Its competing phases and elements may have used any of our builds. Put on one zero, their energies agreed within 0.13 meV per atom in nine of ten, but about one magnetic run in fifty ended in another state."}, "notes": ["A learned potential took the relaxation's first steps, and DFT finished it. No distortion of lower symmetry was looked for, except any that an order of spins or orbitals brings, so the crystal may be unstable against one.", "The values with spin–orbit coupling rest on a further run, with no atom moved and the spins started along c. All the others leave it out. In our tests on six compounds, our DFT code and VASP differed by 0.01 eV per atom on average in the coupling's effect on the formation energy.", "The hull is built from a list of measured and predicted phases of these elements, in the same method. Most of those were relaxed by a learned potential and then loosely by DFT, which in a few left the potential's cell as it was.", "In our tests the cohesive energies of 22 transition metals missed by 0.4 eV per atom on average, and a compound carries its elements' errors in proportion.", "Without spin–orbit coupling, which lowers free atoms of Tl, Pb, Bi and Po, the cohesive energy is too high.", "The states at the Fermi level are averaged over about 0.1 eV.", "Our list of phases has no other structure of this formula, so none was compared.", "r²SCAN can give a metal moments that are too large, or that the real one lacks, and can choose the wrong order."], "caution": "Some of these results are doubtful; see the notes after them.", "structure": {"cell": {"a": 3.721, "c": 14.603}, "sites": [["Tl", "2a", 0, 0, 0], ["Ni", "4d", 0, 0.5, 0.25], ["Se", "4e", 0, 0, 0.3517]], "relaxed_in": "r²SCAN", "before_relaxation": {"source": "a measured one from the Crystallography Open Database", "space_group": "I4/mmm", "cell": {"a": 3.888, "c": 13.413}, "sites": [["Tl", "2a", 0, 0, 0], ["Ni", "4d", 0, 0.5, 0.25], ["Se", "4e", 0, 0, 0.36]]}}, "values": {"formation_energy_eV_per_atom": -0.312, "energy_above_hull_meV_per_atom": 39, "cohesive_energy_eV_per_atom": 3.6, "band_gap_eV": 0.0, "states_at_fermi_level_per_eV_per_atom": 0.51, "unenhanced_sommerfeld_coefficient_mJ_per_K2_per_mol_of_atoms": 1.19, "density_g_per_cm3": 7.88, "volume_Å3_per_atom": 20.22, "magnetic_order": "antiferromagnetic", "kind_of_order_is_decided_in_this_method": true, "net_moment_μB_per_formula_unit": 0.0, "formation_energy_with_spin_orbit_eV_per_atom": -0.286, "band_gap_with_spin_orbit_eV": 0.0, "states_at_fermi_level_with_spin_orbit_per_eV_per_atom": 0.54, "dimensions_of_bonding": 3, "is_polar": false, "nearest_neighbours_Å": {"Ni–Se": 2.38, "Tl–Se": 3.41}, "neighbours": {"Tl": "8 Se at 3.41 Å and 4 Tl at 3.72 Å [TlSe₈ cube]", "Ni": "4 Se at 2.38 Å and 4 Ni at 2.63 Å [NiSe₄ tetrahedron, angles 103 to 113°]", "Se": "4 Ni at 2.38 Å and 4 Tl at 3.41 Å"}, "lowest_mixture_of_other_formulas": [{"formula": "Ni3Se2", "space_group": "R32", "share_of_atoms": 0.571, "formation_energy_eV_per_atom": -0.289, "structure_is_from": "the Materials Project"}, {"formula": "Tl2Se", "space_group": "P3", "share_of_atoms": 0.257, "formation_energy_eV_per_atom": -0.45, "structure_is_by_analogy": true}, {"formula": "TlNi2Se3", "space_group": "P-3m1", "share_of_atoms": 0.171, "formation_energy_eV_per_atom": -0.411, "structure_is_by_analogy": true}], "energy_above_that_mixture_meV_per_atom": 39}, "measured": ["Measured at an unlisted temperature: a = 3.888 Å and c = 13.413 Å (Newmark et al., Solid State Communications 71, 1025, 1989; COD 1538736). The relaxed volume is 0.3% smaller. In the measured cell, the relaxed fractional coordinates put every atom within 0.12 Å of its measured place. One Ni atom's 4 nearest Ni in the measured crystal lie at a mean of 2.75 Å, and in the relaxed one the same atoms lie at a mean of 2.63 Å. Either the calculation or the measurement may be at fault, since published coordinates are often much less sure than the cell.", "Measurements find no magnetic order (quoted by Liu et al., arXiv:1811.00243, 2018).", "The measured Debye temperature is 175 K, from the low-temperature heat capacity, on a single crystal (Wang et al., arXiv:1303.4658, 2013).", "The measured resistivity is 108.1 μΩ cm, along c, at 300 K, by electrical transport measurements, on a single crystal (Wang et al., arXiv:1303.4658, 2013).", "The measured resistivity is 68.69 μΩ cm, in the basal plane, at 300 K, by electrical transport measurements, on a single crystal (Wang et al., arXiv:1303.4658, 2013).", "The measured plasma energy is about 4.51 eV, in the basal plane, with narrow and broad Drude terms together, at 300 K, by optical reflectance, on a single crystal (Wang et al., arXiv:1507.01690, 2015).", "The measured superconducting critical temperature is 3.7 K, by resistivity, on a single crystal (Wang et al., arXiv:1305.1033, 2013).", "The measured Sommerfeld coefficient is about 40 mJ/K² per mole of formula units, from the heat capacity, on a single crystal (quoted by Wang et al., arXiv:1305.1033, 2013).", "Measured: volume 20.28 Å³/atom (diffraction)."], "notes_on_the_results": {"notes": ["Its cell's c ends 9% longer than in the measured structure from which it began, which is beyond the usual error.", "Through its 8 Se, Tl shares faces with 4 Tl, edges with 4 Tl and 8 Ni, and corners with 16 Ni. Through its 4 Se, Ni shares edges with 4 Tl and 4 Ni, and corners with 8 Tl and 4 Ni (Ni–Se–Ni 103°).", "The formation energy is relative to hcp Tl, ferromagnetic fcc Ni and trigonal Se."]}, "run_times": {"relaxation_and_ground_state": ["Our DFT code, r²SCAN single point, 15 runs: from 7 s (5 atoms, 512 k-points, light settings) to 64 s (20 atoms, 128 k-points, spin-polarised, light settings) on 4 vCPUs, summing to 5.2 min.", "Our DFT code, r²SCAN single point, 4 runs (spin-polarised, light settings): from 8 s (10 atoms, 256 k-points) to 15 s (20 atoms, 128 k-points) on 16 vCPUs (AMD EPYC), summing to 45 s.", "Our DFT code, r²SCAN relaxation, 3 runs (5 atoms, spin-polarised): from 27 s (400 k-points, 7 steps) to 35 s (1,125 k-points, 6 steps) on 4 vCPUs, summing to 94 s.", "Our DFT code, r²SCAN relaxation (10 atoms, 512 k-points, spin-polarised, 4 steps): 20 s on 16 vCPUs (AMD EPYC).", "Our DFT code, r²SCAN single point (5 atoms, 512 k-points, spin-polarised, light settings): 77 s on 4 vCPUs (AMD EPYC).", "Our DFT code, r²SCAN single point with band energies (10 atoms, 512 k-points, bands at 123 k-points, spin-polarised): 34 s on 16 vCPUs (AMD EPYC).", "Our DFT code, r²SCAN single point with density of states (10 atoms, 98 k-points, 784-point k-mesh for the density of states, spin-polarised): 12 s on 16 vCPUs (AMD EPYC).", "Our DFT code, r²SCAN+SOC single point with density of states (10 atoms, 98 k-points, 784-point k-mesh for the density of states): 2.2 min on 16 vCPUs (AMD EPYC).", "Together these used 96 vCPU-minutes."]}}